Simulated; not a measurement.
{"formula": "ErRhSn", "space_group": "P-62m", "property": "Bader charges", "method": {"name": "r²SCAN, with Bader's analysis of the density", "program": "our DFT code", "known_error": "In our tests on ten compounds of lanthanides with 4f in the core, our DFT code's charge on the lanthanide was 0.03 to 0.08 e higher than VASP's, and no other element's differed by more."}, "notes": ["Sites are numbered by element in the order of the structure's list, and are given only where an element's atoms differ by 0.05 e or more.", "A Bader charge is not an oxidation state: in a salt it's usually smaller, and in an alloy it also counts how the atoms share the space.", "Our own script averages the atoms' charges, and gives any maximum of the density on a bond between two like atoms of a non-metal or metalloid to those atoms.", "Electrons between the atoms, as in an electride, count as an atom's unless the density has a maximum there.", "The values leave out spin–orbit coupling.", "The remaining notes are on the crystal's structure and ground state.", "Er is calculated as trivalent, with its 4f electrons held in the core, so their moment and levels are left out. Its PAW file is pslibrary's, regenerated with an added f projector that was set by agreement with VASP.", "The ground state's values with spin–orbit coupling are our DFT code's without it, plus the changes that VASP finds in r²SCAN, since our DFT code can't add it with our PAW files that hold 4f electrons in the core."], "caution": "The crystal's structure or ground state is in some doubt; see the notes after the results.", "values": {"mean_charges_e": {"Er": 1.58, "Rh": -1.38, "Sn": -0.21}, "charges_of_unlike_sites_e": {"Rh1": -1.17, "Rh2": -1.48}, "mean_basin_volumes_Å3": {"Er": 15.5, "Rh": 23.0, "Sn": 22.7}}, "structure": {"cell": {"a": 7.556, "c": 3.713}, "sites": [["Er", "3f", 0.4034, 0, 0], ["Rh", "1a", 0, 0, 0], ["Rh", "2d", "1/3", "2/3", 0.5], ["Sn", "3g", 0.7347, 0, 0.5]], "relaxed_in": "r²SCAN", "starting_structure": "a measured one from the Crystallography Open Database"}, "ground_state": {"method": "r²SCAN", "program": "our DFT code", "energy_above_hull_meV_per_atom": 0, "magnetic_order_without_4f_moments": "none"}, "notes_on_the_results": {"notes": ["The remaining notes are on the crystal's structure and ground state.", "Learned potentials relaxed some other structures of this formula and put them higher, and DFT didn't calculate them, so one may still be lower."]}, "run_times": {"this_property": ["Our DFT code, r²SCAN single point with Bader charges (9 atoms, 637 k-points): 38 s on 4 vCPUs (AMD EPYC)."]}}